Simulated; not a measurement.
{"formula": "InAsO4", "space_group": "Cmcm", "property": "electronic permittivity and Born charges", "method": {"name": "HSE06 perturbation theory, with the ions held, on the structure from r²SCAN", "program": "dft", "known_error": "In our tests of HSE06 on 19 crystals without moments, the electronic permittivity was typically 2% from the measured one, and at worst 35% too low."}, "notes": ["The indices and the reflectance, at normal incidence, hold well below the gap and above the vibrations, and the polarisability is by Clausius and Mossotti's relation. A single permittivity is a mean over directions, and the single index and the reflectance follow from the mean electronic permittivity. The principal indices are listed lowest first, and the birefringence is their spread.", "Tensors have x along a and y in the plane of a and b, and a Born tensor is that of the atom at its site's listed position, with a row for each direction of the field. An element's sites are numbered in the structure's order.", "The structure's stability wasn't tested in HSE06.", "The remaining notes are on the crystal's structure and ground state.", "The gap of an oxide of Zn, Cd, In or tetravalent Sn in r²SCAN is often half the real one."], "values": {"electronic_permittivity": 3.26, "refractive_index": 1.81, "principal_refractive_indices": [1.803, 1.806, 1.808], "birefringence": 0.004, "reflectance_below_the_gap": 0.082, "electronic_polarisability_Å3_per_formula_unit": 8.06, "electronic_permittivity_tensor": [[3.27, 0, 0], [0, 3.26, 0], [0, 0, 3.25]], "born_charges_e": [{"site": "In", "mean": 3.55, "tensor": [[3.42, 0, 0], [0, 3.58, -0.61], [0, 0.53, 3.66]]}, {"site": "As", "mean": 3.65, "tensor": [[4.08, 0, 0], [0, 3.64, 0], [0, 0, 3.23]]}, {"site": "O1", "mean": -1.65, "tensor": [[-1.16, 0, 0], [0, -2.11, -0.59], [0, -0.61, -1.67]]}, {"site": "O2", "mean": -1.95, "tensor": [[-2.59, 0.74, 0], [0.78, -1.49, 0], [0, 0, -1.77]]}]}, "structure": {"cell": {"a": 5.587, "b": 8.2, "c": 6.863}, "sites": [["In", "4a", 0, 0, 0], ["As", "4c", 0, 0.3547, 0.25], ["O", "8f", 0, 0.2525, 0.0405], ["O", "8g", 0.2495, 0.9763, 0.25]], "relaxed_in": "r²SCAN", "starting_structure": "a calculated one, made by putting other elements into a structure from the Materials Project or the Crystallography Open Database and relaxing it with the learned potential PET-OMat"}, "ground_state": {"method": "r²SCAN", "program": "dft", "energy_above_hull_meV_per_atom": 0, "magnetic_order": "none"}, "run_times": {"this_property": ["HSE06 single point (12 atoms, 32 k-points): 12 s on 16 vCPUs (AMD EPYC).", "HSE06 DFPT permittivity and Born charges with their ground state (12 atoms, 32 k-points, further k-points of its own for the field's response): 2.0 min on 16 vCPUs (Intel Xeon).", "Together these used 35 vCPU-minutes."]}}